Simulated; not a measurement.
{"molecule": "cyclohexanone", "what": "The cross section and rate for the ionisation of cyclohexanone by electrons, with its polarisability, in the gas", "formula": "C6H10O", "smiles": "O=C1CCCCC1", "about": "Each species is calculated as one molecule in vacuum, in its lowest form found. Molecules are chosen to fill series, and some have never been made.", "series": ["The ions of aldehydes and ketones, in the gas"], "method": {"structure": "The lowest form found of the neutral, a singlet, from starts that the learned potential OrbMol-v2 proposed. It was relaxed in ωB97X-D3(BJ), in PySCF.", "cross_section": "The binary-encounter-Bethe (BEB) model of Kim and Rudd (Phys. Rev. A 50, 3954), a formula with no fitted constant, on the binding and kinetic energies of Hartree–Fock orbitals from PySCF 2.15.1. Those are in def2-TZVP. The level with the largest share (96%) of the orbital that ωB97X-D3(BJ)'s ion lacks is moved to ωB97M-V's vertical ionisation energy, as is any that lies above that, and the others keep Hartree–Fock's energies, which are often too deep. The rates depend strongly on those levels, so they're rougher than the peak. It's the total over all the ions that a collision gives, but leaves out excitation followed by autoionisation. Orbitals of like energies are listed together.", "on_G₀W₀'s_levels": "The same sum, on ωB97X-D3(BJ)'s orbitals in that basis, with their binding energies from PySCF's G₀W₀ (density-fitted, by analytic continuation), and with no level moved. Each estimates a band of the photoelectron spectrum, without spin–orbit coupling, though beyond about 20 eV a real band often breaks up into satellites. Levels that DFT puts deeper than 40 eV only keep DFT's energies, and are marked so. A level's make-up is Löwdin's, in the free atoms' orbitals.", "dipole_and_polarisability": "ωB97M-V without its VV10 term, in PySCF, with all electrons in x2c-TZVPPall and diffuse functions. The polarisability is the electronic part alone, from the dipole in small static fields."}, "checks_against_measurements": ["On 13 measured peak cross sections of main-group molecules (etchants, CO2 and halides of Si, Ga, Ge and Sn), BEB on Hartree–Fock's levels is off by a mean of 1.54 Å² (20.6%), and it misses the limits that were set beforehand (20% in values, 50% in their differences, and 85% of those with the right sign). Its mean signed error is -9.8%, and its largest is 3.71 Å². Its differences between related molecules are 38% off, and 10 of the 11 that are clearly not zero have the right sign. On those 13, BEB on G₀W₀'s levels is off by 22.7%, and misses the limits too. On 7 more (alcohols, oxides of nitrogen and C2H2), which are too few to judge, the two are off by 12.5% and 20.6%, or 16.1% and 19.5% with a rough value for SiMe4.", "The rates, and the cross sections away from the peak, aren't checked.", "On 240 measured photoelectron bands up to 20 eV, of 50 small closed-shell molecules with no metal (matched in order), G₀W₀ is off by a mean of 0.24 eV (1.6%) and at most 1.0 eV, which passes the limit of 3% that was set beforehand. On 58 measured first bands of closed shells, many with heavy atoms, G₀W₀ is off by a mean of 0.15 eV (1.3%) and at most 0.5 eV, which passes the limit of 3% that was set beforehand. Radicals' aren't checked.", "On 16 measured polarisabilities (of hydrides, halides, three metallocenes and OsO4), ωB97M-V is off by a mean of 0.31 Å³ (3.6%), which passes the limit of 6% that was set beforehand, as do its trends. Its mean signed error is -2.2%, and its largest is 0.93 Å³. Its differences between related molecules are 11% off, and 23 of the 23 that are clearly not zero have the right sign."], "vertical_ionisation_energy_eV": {"ωB97M-V": 9.21, "PBE0-D3(BJ)": 9.01, "r²SCAN-D4": 8.81, "B2GP-PLYP-D3(BJ)": 9.31, "CCSD(T)": 9.33}, "Hartree–Fock_orbitals_[binding_eV,kinetic_eV,electrons]": [[10.8, 54.7, 2, "moved to the ionisation energy"], [12.6, 41.2, 2], [12.9, 32.2, 2], [12.9, 38.8, 2], [13.7, 31.7, 2], [13.7, 38.8, 2], [14.9, 30.5, 2], [15.5, 38.4, 2], [16.0, 35.4, 2], [16.3, 31.2, 2], [17.2, 33.7, 4], [18.0, 38.7, 2], [19.8, 38.3, 2], [22.1, 37.2, 2], [23.4, 36.1, 2], [26.9, 40.3, 2], [27.9, 36.6, 2], [30.5, 35.4, 2], [37.5, 71.8, 2], [306.1, 435.9, 12], [558.9, 794.4, 2]], "BEB_cross_section_Å²": {"10 eV": 0.0879, "12 eV": 0.321, "15 eV": 1.24, "20 eV": 4.14, "30 eV": 9.1, "50 eV": 13.7, "70 eV": 14.9, "100 eV": 14.8, "200 eV": 12.1, "500 eV": 7.2, "1000 eV": 4.39}, "its_peak": {"eV": 81, "Å²": 15.0}, "BEB_rate_coefficient_for_Maxwellian_electrons_m³_per_s": {"kT = 2 eV": {"value": 2.3e-16, "with_the_methods'_highest_and_lowest_ionisation_energies": [2.2e-16, 2.7e-16]}, "kT = 3 eV": {"value": 2e-15, "with_the_methods'_highest_and_lowest_ionisation_energies": [2e-15, 2.2e-15]}, "kT = 5 eV": {"value": 1.5e-14, "with_the_methods'_highest_and_lowest_ionisation_energies": [1.5e-14, 1.6e-14]}, "kT = 10 eV": {"value": 8.9e-14, "with_the_methods'_highest_and_lowest_ionisation_energies": [8.9e-14, 9.1e-14]}}, "on_G₀W₀'s_levels": {"G₀W₀_levels_[binding_eV,kinetic_eV,electrons,make-up]": [[9.5, 59.3, 2, "62% O 2p, 28% C 2p"], [11.9, 40.0, 4, "64% C 2p, 22% H 1s"], [12.2, 32.7, 2, "52% C 2p, 42% H 1s"], [12.9, 31.7, 2, "60% C 2p, 36% H 1s"], [13.0, 41.4, 2, "42% C 2p, 34% O 2p"], [13.9, 31.5, 2, "72% C 2p, 25% H 1s"], [14.3, 45.0, 2, "52% C 2p, 26% O 2p"], [14.6, 36.6, 2, "77% C 2p"], [15.3, 33.8, 2, "60% C 2p"], [15.7, 39.0, 2, "42% C 2p, 26% H 1s"], [15.9, 30.5, 2, "65% C 2p, 22% H 1s"], [16.4, 34.1, 2, "57% C 2p"], [18.0, 34.4, 2, "51% C 2p, 22% H 1s"], [19.8, 37.1, 2, "39% C 2p, 30% C 2s"], [20.8, 37.0, 2, "37% C 2p, 36% C 2s"], [23.4, 41.3, 2, "50% C 2s, 27% C 2p"], [24.3, 37.5, 2, "57% C 2s, 21% H 1s"], [26.4, 36.2, 2, "61% C 2s"], [31.8, 72.1, 2, "54% O 2s, 21% C 2s"], [280.1, 435.5, 12, "99% C 1s", "DFT's"], [522.4, 793.8, 2, "100% O 1s", "DFT's"]], "BEB_cross_section_Å²": {"10 eV": 0.0457, "12 eV": 0.258, "15 eV": 1.64, "20 eV": 5.19, "30 eV": 10.8, "50 eV": 15.6, "70 eV": 16.8, "100 eV": 16.5, "200 eV": 13.3, "500 eV": 7.88, "1000 eV": 4.8}, "its_peak": {"eV": 78, "Å²": 16.9}, "BEB_rate_coefficient_for_Maxwellian_electrons_m³_per_s": {"kT = 2 eV": 2.6e-16, "kT = 3 eV": 2.4e-15, "kT = 5 eV": 1.8e-14, "kT = 10 eV": 1.1e-13}, "agreement": "Its first level, at 9.52 eV, is 3% above ωB97M-V's vertical ionisation energy. Its peak is 12% above that on Hartree–Fock's levels, and its rate at kT = 3 eV is 21% above theirs."}, "in_ωB97M-V": {"dipole_moment_D": 3.39, "mean_polarisability_Å³": 10.9}, "atoms_in_ωB97X-D3(BJ)_Å": "O 0.000 0.000 0.000; C -0.172 -1.026 0.623; C -1.525 -1.414 1.196; C -1.891 -2.869 0.864; C -0.770 -3.834 1.259; C 0.545 -3.454 0.573; C 0.954 -2.009 0.899; H -2.279 -0.701 0.832; H -1.454 -1.298 2.293; H -2.833 -3.139 1.368; H -2.080 -2.956 -0.220; H -1.049 -4.867 0.999; H -0.633 -3.811 2.356; H 0.427 -3.557 -0.520; H 1.352 -4.143 0.867; H 1.188 -1.932 1.977; H 1.844 -1.690 0.339", "run_times": ["ωB97X-D3(BJ) relaxations of a neutral species, with its vibrations, and its single points in four functionals and with spin–orbit coupling, and its ions at that structure, its Hartree–Fock orbitals and its dipole in small fields, in PySCF (17 atoms): 418 s on 8 vCPUs (Intel Xeon).", "ωB97X-D3(BJ) single points of a neutral and its cation, with the neutral's Hartree–Fock orbitals and G0W0 levels, in PySCF (17 atoms): 81 s on 4 vCPUs (AMD EPYC)."]}